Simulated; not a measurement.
{"formula": "CsLi2Sb", "space_group": "Pmmn", "property": "relaxed structure and formation energy", "method": {"name": "r²SCAN+rVV10", "program": "dft"}, "notes": ["A learned potential took the relaxation's first steps, and DFT finished it. No distortion of lower symmetry was looked for, except any that an order of spins or orbitals brings, so the crystal may be unstable against one.", "The values with spin–orbit coupling rest on a further run, with no atom moved. All the others leave it out.", "The hull is built from a list of measured and predicted phases of these elements, in the same method. Most of those were relaxed by a learned potential and then loosely by DFT, which in a few left the potential's cell as it was.", "The formation energy is relative to bcc Cs, bcc Li and rhombohedral Sb.", "Our list of phases has no other structure of this formula, so none was compared.", "The gap in r²SCAN+rVV10 is typically 20 to 30% too narrow, by our tests."], "values": {"formation_energy_eV_per_atom": -0.703, "energy_above_hull_meV_per_atom": 0, "cohesive_energy_eV_per_atom": 2.41, "band_gap_eV": 1.22, "gap_is_direct": true, "least_direct_gap_eV": 1.22, "density_g_per_cm3": 3.56, "volume_Å3_per_atom": 31.32, "magnetic_order": "none", "formation_energy_with_spin_orbit_eV_per_atom": -0.704, "band_gap_with_spin_orbit_eV": 1.17, "least_direct_gap_with_spin_orbit_eV": 1.17, "dimensions_of_bonding": 3, "is_polar": false, "nearest_neighbours_Å": {"Li–Li": 2.79, "Li–Sb": 2.8, "Cs–Li": 3.63}, "neighbours": {"Cs": "8 Li (2 at 3.63, 2 at 3.90 and 4 at 4.02 Å), 6 Sb (2 at 4.02, 2 at 4.16 and 2 at 4.46 Å) and 6 Cs (4 at 4.66 and 2 at 4.79 Å)", "Li": "3 Li (1 at 2.79 and 2 at 2.81 Å), 3 Sb at 2.80 Å and 4 Cs (1 at 3.63, 1 at 3.90 and 2 at 4.02 Å)", "Sb": "6 Li at 2.80 Å and 4 Cs (2 at 4.02 and 2 at 4.16 Å) [2 more Cs at 4.46 Å]"}, "lowest_mixture_of_other_formulas": [{"formula": "Li3Sb", "space_group": "P6_3/mmc", "share_of_atoms": 0.667, "formation_energy_eV_per_atom": -0.729, "structure_is_from": "the Materials Project"}, {"formula": "Cs3Sb", "space_group": "Pmmn", "share_of_atoms": 0.333, "formation_energy_eV_per_atom": -0.578, "structure_is_from": "our own calculations"}], "energy_above_that_mixture_meV_per_atom": -25}, "structure": {"origin_choice": 2, "cell": {"a": 4.794, "b": 7.475, "c": 6.993}, "sites": [["Cs", "2a", 0.25, 0.25, 0.1007], ["Li", "4e", 0.25, 0.0634, 0.5805], ["Sb", "2b", 0.25, 0.75, 0.3616]], "relaxed_in": "r²SCAN+rVV10", "before_relaxation": {"source": "a calculated one, made by putting other elements into a structure from the Materials Project or the Crystallography Open Database and relaxing it with the learned potential PET-OMat", "space_group": "Pmmn", "origin_choice": 2, "cell": {"a": 4.846, "b": 7.536, "c": 7.067}, "sites": [["Cs", "2a", 0.25, 0.25, 0.1061], ["Li", "4e", 0.25, 0.0633, 0.5797], ["Sb", "2b", 0.25, 0.75, 0.3594]]}}, "notes_on_the_results": {"notes": ["The relaxed crystal is itself among the listed phases, one from OQMD.", "No moments survive from a start with parallel spins.", "The band gap is direct, at Γ."], "on_the_method": {"known_error": "On compounds with a large volume per atom in our tests, it missed measured formation enthalpies by 0.06 eV per atom and volumes by 1.7% on average. Its competing phases and elements may have used any of our builds. Put on one zero, their energies agreed within 0.13 meV per atom in nine of ten, but about one magnetic run in fifty ended in another state."}}, "run_times": {"relaxation_and_ground_state": ["The learned potential PET-MAD, first guess at the structure, which DFT may not use (8 atoms): 17 s on 4 vCPUs (AMD EPYC).", "r²SCAN+rVV10 single point, 3 runs (8 atoms): from 6 s (24 k-points) to 11 s (54 k-points, spin-polarised) on 4 vCPUs (Intel Xeon), summing to 27 s.", "r²SCAN+rVV10 relaxation (8 atoms, 54 k-points, 6 steps): 13 s on 4 vCPUs (Intel Xeon).", "r²SCAN+rVV10 single point with band energies, 2 runs (8 atoms, 54 k-points): 8 s (bands at 4 k-points) and 14 s (bands at 48 k-points) on 4 vCPUs (Intel Xeon).", "r²SCAN+rVV10+SOC single point with band energies (8 atoms, 24 k-points, bands at 11 k-points): 8 s on 16 vCPUs (AMD EPYC).", "Together these used 7.4 vCPU-minutes."]}}